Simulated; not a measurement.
{"formula": "Zr5Pb3Ge", "space_group": "P6_3/mcm", "property": "optical response and colour of a metal", "method": {"name": "r²SCAN", "program": "dft", "known_error": "In our tests on 21 metals, its reflectance near 633 nm missed the measured one by 4 percentage points in the median, but by 19 to 28 in copper, TiN and AuAl₂, and in an earlier test by 38 in VN."}, "notes": ["The spectrum is that of independent particles, without local fields or spin–orbit coupling. The free electrons' damping isn't calculated, but taken as 0.1 eV. The transitions between bands are smeared by 0.1 eV, and their lifetimes, which would smooth peaks and dips, are left out.", "A reflectance is a flat surface's at normal incidence, and the colour is that of its mirror reflection in daylight. They and ε are means over polarisations. The film is free-standing and has that mean ε, and the sunlight is AM1.5G. The sphere is far smaller than the wavelength, and a value for a range is a mean over photon energy.", "The lowest plasmon is taken as the first energy at which ε₁ rises through zero with an ε₂ under 2, or under 5 if that zero is sharp. The strongest peak of energy loss can lie far higher. Over 8 eV ε₁ often grazes zero, so the plasmon can be many eV wide, and another zero could have counted. Its energy hasn't been tested against measurement."], "structure": {"cell": {"a": 8.802, "c": 5.958}, "sites": [["Zr", "4d", "1/3", "2/3", 0], ["Zr", "6g", 0.2597, 0, 0.25], ["Pb", "6g", 0.6071, 0, 0.25], ["Ge", "2b", 0, 0, 0]], "relaxed_in": "r²SCAN", "starting_structure": "a calculated one from the Open Quantum Materials Database"}, "values": {"unscreened_plasma_energy_of_free_electrons_eV": 2.74, "least_unscreened_plasma_energy_over_polarisations_eV": 2.22, "polarisation_of_plasmon_and_onset": "along c", "lowest_plasmon_eV": 16.11, "interband_onset_eV": null, "reflectance_percent": {"450 nm": 45, "550 nm": 48, "633 nm": 52, "650 nm": 52}, "permittivity_at_633_nm": {"ε1": 5.9, "ε2": 21}, "interband_ε2": {"0.5 eV": 32, "0.75 eV": 28, "1 eV": 23, "1.25 eV": 20, "1.5 eV": 22, "2 eV": 21, "3 eV": 17, "5 eV": 13}, "colour_CIELAB": {"L*": 75, "a*": 2, "b*": 3, "C*": 4}, "sunlight_absorbed_by_an_opaque_piece_percent": 49, "daylight_through_a_10_nm_film_percent": 25, "width_of_hyperbolic_range_eV": 0.0, "absorption_of_a_small_sphere_in_water_um2_per_um3": {"400 to 700 nm": 12, "700 to 1350 nm": 4.7}, "mean_interband_ε2_from_800_to_2500_nm": 24}, "ground_state": {"method": "r²SCAN", "program": "dft", "energy_above_hull_meV_per_atom": 0, "magnetic_order": "none"}, "notes_on_the_results": {"notes": ["The free electrons' plasma energy is 2.74 eV (2.2 across c and 3.6 along c). The plasmon is given for light polarised along c, where the crystal conducts best. That polarisation's ε₁ first rises through zero at 1.02 eV, but with an ε₂ of 26 that is too damped to count as a plasmon. The lowest zero that is sharp, or has little loss, is the plasmon at 16.11 eV.", "For light polarised along c, the ε₂ of the transitions between bands is already over 1 at 0.3 eV, the lowest energy that is looked at, so no onset is given. A clear window, in which it stays under 1 just above the plasmon, is looked for only where the plasmon lies under 5 eV.", "At 633 nm, by axis, ε is 9.1 + 21i across c and −0.64 + 20i along c. Depending on the polarisation, it reflects 50% across c and 54% along c, a contrast of 4 points.", "The absorption of a small sphere of it in water has no strong, clear peak between 0.5 and 5 eV, but rises to 39 μm² per μm³ by 5 eV. The sphere's plasmon needs ε₁ near −3.5 and a small ε₂.", "From 0.50 eV to 1.02 eV, ε₁ is negative for one polarisation and positive for another, and that is the widest of several such stretches. But to count as hyperbolic it has to be larger in size than ε₂ in both, and no such range is 0.05 eV wide. Within that stretch it comes nearest at 0.70 eV, where ε is 9.6 + 31i across c and −19 + 30i along c."]}, "run_times": {"this_property": ["r²SCAN single point with independent-particle optics (18 atoms, 200 k-points, 281 bands, k·p interpolation between the k-points): 3.2 min on 4 vCPUs (AMD EPYC)."]}}